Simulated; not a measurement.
{"formula": "MgBe2Se3", "space_group": "Cc", "property": "pair of antisites", "of": {"defect": "Be and Mg on each other's sites", "charge": 0}, "method": {"name": "r²SCAN supercell, relaxed in a fixed cell", "program": "dft", "known_error": "It wasn't checked against measurement; in our tests larger cells changed it by up to 0.52 eV, and may change it by more where the two atoms aren't neighbours or leave their sites."}, "notes": ["Two nearby atoms of unlike elements, from among Be and Mg, were exchanged in a supercell of 60 atoms that repeats every 10.7 Å, and all atoms were relaxed in the fixed cell.", "Only the neutral defect was calculated, though in a crystal with a gap a charged one may cost less.", "An element's sites are numbered in the order in which the structure lists them.", "The remaining notes are on the crystal's structure and ground state.", "The gap in r²SCAN is typically 20 to 30% too narrow, by our tests."], "structure": {"cell": {"a": 6.624, "b": 11.589, "c": 6.565, "beta": 108.44}, "sites": [["Mg", "4a", 0, 0.0877, 0], ["Be", "4a", 0.0024, 0.4167, 0.9946], ["Be", "4a", 0.4961, 0.2431, 0.9937], ["Se", "4a", 0.3549, 0.3986, 0.0964], ["Se", "4a", 0.3594, 0.2315, 0.6274], ["Se", "4a", 0.4054, 0.0803, 0.1305]], "relaxed_in": "r²SCAN", "starting_structure": "a calculated one from the Alexandria database"}, "values": {"energy_to_exchange_two_nearby_atoms_eV": 0.07}, "ground_state": {"method": "r²SCAN", "program": "dft", "energy_above_hull_meV_per_atom": 51, "magnetic_order": "none"}, "notes_on_the_results": {"notes": ["The cheapest pair is Be2–Mg (3.99 Å), whose exchange takes 0.07 eV.", "The mean distance to the atoms that were nearest to each site goes from 2.27 to 2.53 Å with Mg on Be2's site (4 Se) and from 2.54 to 2.28 Å with Be on Mg's site (4 Se).", "The crystal's gap in r²SCAN is 3.18 eV, and the swap leaves no level deep in it, and no free electrons or holes.", "A learned potential (PET-OMat) gave DFT its first guesses, and found no other low minimum by pushing the atoms around this pair, leaving aside any in which it goes back. Also relaxed: Be2–Mg (3.76 Å), 0.12 eV higher; Be2–Mg (3.78 Å), 0.14 eV higher; Be2–Mg (3.80 Å), 0.14 eV higher; Be2–Mg (3.85 Å), 0.16 eV higher; Be1–Mg (3.81 Å), 0.17 eV higher; Be1–Mg (3.88 Å), 0.18 eV higher; Be1–Mg (3.84 Å), 0.24 eV higher; Be1–Mg (3.87 Å), 0.24 eV higher."]}, "run_times": {"this_property": ["The learned potential PET-OMat, relaxations of a supercell with an antisite pair (60 atoms, 9 defect positions): 33 s on 16 vCPUs (Intel Xeon).", "r²SCAN relaxation in a fixed cell, 10 runs (60 atoms, 6 k-points, 4 steps): 12 to 43 s each on 16 vCPUs, summing to 4.8 min.", "r²SCAN single point, 22 runs (60 atoms): from 17 s (6 k-points, spin-polarised) to 85 s (18 k-points) on 16 vCPUs, summing to 17 min.", "r²SCAN single point, 2 runs (12 atoms): 12 s (30 k-points) and 24 s (90 k-points) on 4 vCPUs (Intel Xeon).", "Together these used 6.0 vCPU-hours.", "Its runs, timed or not, include those on the perfect crystal."]}}